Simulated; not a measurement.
{"formula": "Na3HoSi2O7", "space_group": "P6_3/m", "property": "refractive index and optical absorption", "method": {"name": "r²SCAN by independent particles, moved to HSE06's gap, without excitons, local fields, phonons or spin–orbit coupling", "program": "our DFT code", "known_error": "We have no test with 4f electrons held in the core, and in our tests on 54 other crystals with direct gaps over 1.2 eV, it missed the refractive index measured below the gap by 3% on average."}, "notes": ["The 4f electrons of Ho are held in the core, so every transition from or to them is missing, and the real crystal can absorb light below these onsets.", "The remaining notes are on the crystal's structure and ground state.", "Ho is calculated as trivalent, with its 4f electrons held in the core, so their moment and levels are left out. Its PAW file is pslibrary's, regenerated with an added f projector that was set by agreement with VASP.", "The gap in r²SCAN is usually too narrow, but the 4f levels that are left out, above all Pr's and Tb's, can really lie inside a wide gap, and make the real one narrower still."], "structure": {"cell": {"a": 9.393, "c": 13.703}, "sites": [["Na", "2b", 0, 0, 0], ["Na", "2c", "1/3", "2/3", 0.25], ["Na", "2d", "2/3", "1/3", 0.25], ["Na", "12i", 0.0144, 0.3311, 0.0878], ["Ho", "2a", 0, 0, 0.25], ["Ho", "4f", "1/3", "2/3", 0.0195], ["Si", "12i", 0.0183, 0.3457, 0.6406], ["O", "6h", 0.4174, 0.3153, 0.25], ["O", "12i", 0.0498, 0.8505, 0.1394], ["O", "12i", 0.1246, 0.6096, 0.1215], ["O", "12i", 0.1702, 0.44, 0.5645]], "relaxed_in": "r²SCAN", "starting_structure": "a measured one from the Crystallography Open Database"}, "values": {"refractive_index_at_long_wavelengths": 1.58, "electronic_permittivity": 2.51, "refractive_index_at_589_nm": 1.6, "birefringence_at_long_wavelengths": 0.003, "birefringence_at_589_nm": 0.004, "abbe_number": 60, "onset_of_direct_absorption_at_1_per_μm_eV": 6.45, "onset_above_band_gap_eV": 0.74, "onset_of_direct_absorption_at_10_per_μm_eV": 7.05, "direct_absorption_at_589_nm_per_μm": 0, "efficiency_of_an_ideal_solar_cell_0.5_μm_thick_by_direct_absorption_percent": 0.0}, "ground_state": {"method": "r²SCAN", "program": "our DFT code", "energy_above_hull_meV_per_atom": 11, "magnetic_order_without_4f_moments": "none"}, "notes_on_the_results": {"notes": ["Every transition is moved up by 1.10 eV, which makes the least direct gap 5.75 eV, as in HSE06. The band gap in HSE06 is 5.72 eV, and without phonons nothing is absorbed between the two.", "The transition across r²SCAN's least direct gap, at Γ, is forbidden or nearly so: its Kane energy 2|p|²/m is under 0.01 eV. The first transition at that point whose mean Kane energy is 1 eV or more lies 0.74 eV higher.", "Direct absorption that is under 1 per μm, but can still matter in a thick piece, begins at the least direct gap of 5.75 eV.", "Some polarisation reaches 1 per μm at 6.35 eV, and at 6.51 eV all of them do, a spread of 0.16 eV. By axis, it is first reached at 6.51 eV across c and 6.35 eV along c.", "Up to 13 eV, the mean ε₂, smoothed by 0.1 eV, has peaks of 2.4 at 10.0 eV and 2.4 at 11.0 eV.", "The onsets share the error of HSE06's gap. In our tests on crystals other than halides to which it gave 4 to 6 eV, HSE06 missed 14 measured band gaps by 0.4 eV on average, nearly always too narrow, and 28 edges of absorption by as much, either way."]}, "run_times": {"this_property": ["Our DFT code, HSE06 single point with band energies (78 atoms, 2×2×2 k-mesh, bands at 2 k-points): 5.2 min on 32 vCPUs (AMD EPYC).", "Our DFT code, r²SCAN single point with independent-particle optics (78 atoms, 18 k-points, 520 bands, k·p interpolation between the k-points): 1.9 min on 16 vCPUs (AMD EPYC).", "Our DFT code, r²SCAN single point with independent-particle optics (78 atoms, 18 k-points, 1 k-point for the optics, 173 empty bands): 48 s on 16 vCPUs (AMD EPYC).", "Together these used 3.5 vCPU-hours."]}}